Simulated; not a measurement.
{"material": "amorphous Hf₇₇Al₁₅Zr₈ oxide", "nominal_atomic_percent": {"Al": 5.13, "Hf": 26.32, "O": 65.81, "Zr": 2.74}, "how_its_cells_were_made": "The learned potential PET-MAD-S 1.6 cooled 6 melts of about 99 atoms (starting temperature 3900 to 4500 K) at 87 to 99 K/ps, with its pressure corrected to DFT's, to 45% of their starting temperature, and then to 300 K in a few ps. VASP, in r²SCAN+rVV10 without spin, then relaxed each glass's atoms and volume at 0 K. Springs kept the hot anions from pairing. So fast a quench leaves more disorder than a real glass has, and the composition may really crystallise or unmix.", "cell": "Number 4 of 6. One cell's values scatter about the glass's.", "atoms_in_the_cell": {"Al": 4, "Hf": 26, "O": 64, "Zr": 3}, "structure": {"method": "A learned potential's quench, last relaxed in r²SCAN+rVV10 by our DFT code.", "cubic_cell_side_angstrom": 10.608, "positions_angstrom": {"Al": [[2.57, 3.46, 9.07], [2.04, 5.94, 3.72], [10.15, 4.7, 3.48], [2.57, 8.69, 3.48]], "Hf": [[3.69, 0.86, 2.35], [0.62, 7.04, 6.1], [7.16, 5.81, 2.21], [0.25, 0.9, 7.86], [9.0, 1.86, 5.02], [6.11, 7.7, 8.19], [2.93, 4.55, 1.39], [4.51, 8.12, 0.73], [3.73, 8.47, 6.27], [8.96, 9.34, 6.13], [1.32, 0.52, 4.72], [2.67, 0.06, 9.7], [7.84, 3.34, 7.88], [5.09, 2.24, 10.28], [6.01, 2.66, 4.4], [3.34, 2.68, 6.05], [0.41, 3.96, 6.75], [10.39, 3.67, 10.28], [9.29, 6.45, 8.74], [0.33, 0.56, 1.55], [6.3, 9.32, 3.6], [8.07, 2.74, 1.41], [6.81, 10.31, 0.02], [5.69, 5.22, 9.86], [9.79, 9.22, 10.03], [4.95, 5.93, 4.61]], "O": [[3.23, 7.21, 4.62], [7.67, 0.43, 5.75], [4.65, 9.36, 7.79], [2.88, 1.79, 4.15], [2.12, 1.19, 0.88], [10.47, 9.2, 1.46], [2.89, 8.7, 10.09], [6.04, 3.44, 8.84], [8.63, 2.83, 9.71], [9.49, 5.35, 10.36], [9.54, 10.01, 8.1], [0.67, 5.75, 7.9], [1.84, 10.33, 2.85], [2.03, 0.05, 7.76], [6.74, 4.19, 0.8], [2.16, 7.7, 7.32], [8.73, 0.11, 0.42], [4.44, 0.26, 0.34], [6.3, 0.79, 8.87], [8.25, 9.04, 4.12], [10.14, 2.46, 1.23], [8.78, 4.45, 2.4], [10.35, 1.06, 3.5], [0.58, 0.2, 9.9], [7.19, 8.92, 7.08], [4.51, 3.99, 5.21], [3.62, 5.35, 3.08], [9.47, 7.47, 6.92], [10.0, 6.3, 4.24], [4.08, 2.76, 1.64], [3.45, 1.89, 9.06], [1.67, 4.56, 10.25], [4.01, 9.06, 2.52], [7.12, 5.93, 8.59], [5.24, 9.49, 5.27], [2.57, 9.6, 5.06], [5.17, 6.93, 6.39], [4.01, 4.09, 10.16], [8.56, 7.15, 1.99], [9.15, 4.75, 7.48], [10.25, 0.35, 5.9], [6.12, 7.2, 3.55], [2.67, 4.01, 7.42], [4.43, 6.58, 9.0], [5.44, 0.84, 3.4], [7.3, 3.0, 5.89], [1.46, 5.29, 5.35], [1.16, 4.72, 2.61], [1.34, 2.12, 6.16], [4.98, 1.61, 6.11], [5.75, 8.7, 9.88], [8.24, 8.11, 9.5], [6.33, 9.25, 1.62], [5.75, 6.48, 0.88], [1.39, 7.47, 3.01], [10.05, 3.61, 4.88], [6.56, 1.54, 0.87], [9.46, 2.32, 7.09], [3.08, 6.48, 0.67], [0.33, 7.61, 9.62], [0.8, 2.81, 8.69], [0.1, 8.71, 5.04], [7.77, 2.16, 3.37], [6.31, 4.6, 3.67]], "Zr": [[9.88, 8.03, 3.1], [2.19, 6.82, 9.31], [6.0, 0.07, 6.95]]}}, "density": {"method": "The volume that VASP's r²SCAN+rVV10 gave after the learned potential's quench.", "known_error": "It was 4% from the measured density (root mean square) in 45 oxide glasses and dense films.", "g_per_cm3": 8.41}, "thermal_conductivity": {"method": "Calculated by the harmonic theory of Allen and Feldman, in r²SCAN+rVV10 without spin, by our plane-wave PAW DFT code. That relaxed the cell's atoms again at its volume, to 0.003 eV/Å, and found its force constants by perturbation theory, at 500 eV and Γ. They were interpolated to 4×4×4 wavevectors, with the long-ranged forces of the Born charges. A mode's diffusivity sums its couplings to the others by the heat flux, and we gave that sum's delta function a Gaussian's standard deviation of 1.2 meV, which is four spacings of the lower half of the modes. The modes have Bose–Einstein statistics, and the structure is frozen at every temperature. Anharmonicity, the long free paths of sound waves, any electrons' heat and a film's interfaces are left out.", "known_error": "It usually reads low, and it failed its check on films. For about 55 bulk oxide glasses at room temperature, it gave a median 0.8 of the measured value, and 0.65 to 1.1 for eight in ten. About a quarter of those were measured as diffusivities, which we multiplied by our own heat capacities. For 19 oxide and nitride films the median was 0.8 too, but that range was 0.5 to 1.6, and it predicted the changes between one laboratory's films no better than assuming none. In–Zn and In–Ga–Zn oxides read 0.45 to 0.75, and no oxide of Hf or Zr could be checked. Other temperatures are nearly unchecked, and the cold values can be much lower still, as Si₃N₄'s was at 100 K.", "cautions": ["Some of these results are doubtful; see the notes after them."], "at_300_k_w_per_m_k": 0.835, "along_x_y_and_z_at_300_k_w_per_m_k": [0.824, 0.871, 0.808], "by_temperature_w_per_m_k": {"100 K": 0.391, "150 K": 0.549, "200 K": 0.674, "250 K": 0.767, "300 K": 0.835, "400 K": 0.921, "500 K": 0.97, "600 K": 0.999}, "notes_on_the_results": {"cautions": ["In this cell, some interpolated modes away from Γ are imaginary, and are left out."]}}, "dielectric_response": {"method": "Perturbation theory in r²SCAN+rVV10 by our DFT code, on a shifted 2×2×2 mesh, with the ions' part from the harmonic modes at Γ. One soft mode can dominate that part in a cell.", "known_error": "These weren't themselves checked against measurements. In 356 oxide cells both constants were a median 2% above those of a method in VASP, whose static constant erred by about 25% against measured oxides. That one was 1.6 to 1.8 times too high for five of nine films with much La or Zr, and only 0.4 to 0.6 of the four highest measured constants, those of Nb₂O₅, SrTa₂O₆, LaLuO₃ and a bismuth borate.", "electronic_dielectric_constant": 4.24, "static_dielectric_constant": 20.2, "mean_born_charges_e": {"Al": 2.96, "Hf": 4.97, "O": -2.45, "Zr": 5.24}}, "run_times": ["r²SCAN+rVV10 relaxation, perturbation theory with a field and Allen–Feldman sums in our DFT code (97 atoms): 833 s on 16 vCPUs (AMD EPYC)."]}